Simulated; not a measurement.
{"formula": "Ag8SnSe6", "space_group": "Pmn2_1", "property": "an insulator's quasiparticle gap, as photoemission measures it", "method": {"name": "G₀W₀, starting from the crystal as relaxed in r²SCAN", "program": "dft", "settings": {"start": "r²SCAN"}, "as_run": ["G₀W₀ from r²SCAN, by the DFT code, on the structure that r²SCAN relaxed in the DFT code, with the screening's full dependence on frequency and without spin–orbit coupling or phonons."], "by_quantity": ["band gap, least direct gap: G₀W₀ from r²SCAN"], "in_general": "One step of many-body perturbation theory corrects a starting functional's band edges for screened exchange and correlation. Excitons, phonons and spin–orbit coupling, which usually lower absorption edges, are left out. Started from r²SCAN it averaged 0.1 eV above 24 simple solids' measured gaps, and started from HSE06 0.3, scattering by 0.2. Those tests extrapolated the basis, where this calculation takes the DFT code's correction for it, and their errors needn't hold where compact d or f levels form a band edge. The DFT code calculates the quasiparticle levels. Our own scripts extrapolate them in k-points, apply the DFT code's correction for the incomplete basis, interpolate the corrections onto the crystal's denser bands, and for heavy atoms may estimate spin–orbit coupling from its effect in r²SCAN."}, "notes": ["G₀W₀ from r²SCAN, by the DFT code, on the structure that r²SCAN relaxed in the DFT code, with the screening's full dependence on frequency and without spin–orbit coupling or phonons."], "caution": "Some of these results are doubtful; see the notes after them.", "values": {"band_gap_by_G₀W₀_from_r²SCAN_in_eV": 0.9, "least_direct_gap_by_G₀W₀_from_r²SCAN_in_eV": 0.9, "excess_of_the_least_direct_gap_over_the_band_gap_by_G₀W₀_from_r²SCAN_in_eV": 0}, "structure": {"cell": {"a": 8.057, "b": 7.843, "c": 11.028}, "sites": [["Ag", "2a", 0, 0.1224, 0], ["Ag", "2a", 0, 0.2096, 0.4288], ["Ag", "4b", 0.2181, 0.6663, 0.0978], ["Ag", "4b", 0.212, 0.612, 0.8244], ["Ag", "4b", 0.1921, 0.0338, 0.2226], ["Sn", "2a", 0, 0.7486, 0.475], ["Se", "2a", 0, 0.3128, 0.2031], ["Se", "2a", 0, 0.5007, 0.6225], ["Se", "2a", 0, 0.7915, 0.9561], ["Se", "2a", 0, 1.0051, 0.613], ["Se", "4b", 0.2405, 0.2538, 0.8479]], "relaxed_in": "r²SCAN", "starting_structure": "a measured one from the Crystallography Open Database"}, "notes_on_the_results": {"notes": ["Band gap by G₀W₀: 0.90 eV, direct, at Γ.", "In r²SCAN, G₀W₀'s two edge states lie 0.37 eV apart. With bare exact exchange in place of r²SCAN's exchange and correlation they would lie 6.0 eV apart, so screening takes back 5.1 eV. The quasiparticles' weights Z are 0.72 at the top and 0.74 at the bottom.", "Convergence: 16 k-points, with the screening and the empty bands cut off at 100 eV, give an unconverged 0.62 eV between the final edge states. Extrapolating the mesh, from 8 and 16 points, changes that by +0.07 eV. The DFT code's own correction for the incomplete basis, taken from two further runs on that finer mesh, one without it and one with it and with the program's own choice of bands and screening cutoff, changes those states' separation by +0.21 eV. The numerical error is about ±0.26 eV, mostly from the basis. That error's share from the basis isn't measured for this crystal, but is taken as 40% of the correction, and at least 0.25 eV.", "The compact d levels of Ag converge very slowly with the basis in GW, so where they form a band edge, the gap rests on the DFT code's correction for that basis, and may be off by a few tenths of an eV. Spin–orbit coupling narrows r²SCAN's gap by 0.03 eV, and with its effect on each edge G₀W₀ would give about 0.88 eV."], "on_the_method": {"caveats": ["The compact d levels of Ag converge very slowly with the basis in GW, so where they form a band edge, the gap rests on the DFT code's correction for that basis, and may be off by a few tenths of an eV.", "The numerical error is about ±0.26 eV, mostly from the basis. That error's share from the basis isn't measured for this crystal, but is taken as 40% of the correction, and at least 0.25 eV."], "uncertainty_of_the_calculation": {"band gap": "0.26 eV"}}}, "run_times": {"this_calculation": ["G₀W₀@r²SCAN quasiparticle energies with their ground state (30 atoms, 4 k-points, 1,844 bands, 100 eV screening cutoff): 82 s on 16 vCPUs (AMD EPYC).", "G₀W₀@r²SCAN quasiparticle energies with their ground state, 2 runs (30 atoms, 1,844 bands, 100 eV screening cutoff): 66 s (8 k-points) and 2.6 min (16 k-points) on 60 vCPUs (AMD EPYC).", "r²SCAN single point with band energies, 3 runs (30 atoms, 36 k-points, bands at 1 k-point): 22 to 30 s each on 16 vCPUs, summing to 75 s.", "G₀W₀@r²SCAN quasiparticle energies without the basis correction, with their ground state (30 atoms, 16 k-points, 1,844 bands, 100 eV screening cutoff): 4.6 min on 16 vCPUs (Intel Xeon).", "G₀W₀@r²SCAN quasiparticle energies with the basis correction, with their ground state (30 atoms, 16 k-points, 1,182 bands, 100 eV screening cutoff): 5.0 min on 16 vCPUs (Intel Xeon).", "r²SCAN+SOC single point with band energies (30 atoms, 24 k-points, with a search for the band edges over many further k-points): 2.5 min on 16 vCPUs (AMD EPYC).", "Together these used 7.7 vCPU-hours."]}}